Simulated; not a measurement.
{"formula": "InAl3As4", "space_group": "P-43m", "property": "point defect", "of": {"defect": "interstitial H"}, "method": {"name": "DD-RSH-CAM supercell at one k-point, with the atoms relaxed from where r²SCAN left them after a search in PBEsol, and corrected for its size, with r²SCAN's changes of energy in a larger supercell of 96 atoms", "program": "VASP 6.6.1, with our DFT code for the band gap and the permittivities, and pydefect 0.10.1 for the correction", "known_error": "Hydrogen's levels were 0.13 eV from measured ones on average in eight semiconductors; those tests had no larger supercell and no relaxation in the hybrid."}, "notes": ["Only its likeliest places were calculated, so a lower one may have been missed. Only the nearest neighbours are listed, so longer bonds may be left out.", "The remaining notes are on the crystal's structure and ground state.", "The gap in r²SCAN is typically 20 to 30% too narrow, by our tests."], "structure": {"cell": {"a": 5.78}, "sites": [["In", "1a", 0, 0, 0], ["Al", "3c", 0, 0.5, 0.5], ["As", "4e", 0.2606, 0.2606, 0.2606]], "relaxed_in": "r²SCAN", "starting_structure": "an ordered model of a disordered alloy, made by putting other elements into a structure from the Materials Project or the Crystallography Open Database and relaxing it with the learned potential PET-OMat"}, "values": {"host_band_gap_eV": 2.29, "stable_charges": [1, -1], "transition_levels": [{"charges": "+1/-1", "above_valence_band_eV": 1.16, "below_conduction_band_eV": 1.12}]}, "ground_state": {"method": "r²SCAN", "program": "our DFT code", "energy_above_hull_meV_per_atom": 11, "magnetic_order": "none"}, "notes_on_the_results": {"notes": ["Charges from +1 to −1 were calculated, in a supercell of 48 atoms whose images lie 10.0 Å apart. There, at one mean-value k-point, away from Γ, VASP relaxed 13 defect structures with PBEsol, and then, with r²SCAN, the best at each charge that the defect held. A relaxation stops, often at its first step in the second functional, once it is predicted to gain under 4 meV more in the first or 8 meV in the second, and that gain is counted. One that runs out of steps may have up to 50 meV left. The size correction (after Kumagai and Oba) uses a static permittivity of 11.2.", "VASP then relaxed the perfect cell and four of the defect's structures in DD-RSH-CAM, on the same lattice. The perfect cell's atoms hardly moved. The valence-band top is the perfect cell's highest level, moved by r²SCAN's step from its k-point to the true top, and the gap of 2.3 eV is DD-RSH-CAM's by our DFT code. DD-RSH-CAM's share of exact exchange falls from 100% at short range to 11% at long range, which is the inverse of the crystal's electronic permittivity, and is half way between at 0.4 Å.", "With r²SCAN, VASP also relaxed the states that are stable or nearly so in a larger supercell, of 96 atoms whose images lie 14.2 Å apart, and corrected them likewise. That changed their energies by 0.00 eV at +1, −0.02 eV at 0 and −0.04 eV at −1. DD-RSH-CAM wasn't run in that cell, and its energies at those charges are given the same changes.", "As the Fermi level rises through the gap, the defect's charge goes from +1 to −1. (+1/−1) lies 1.16 eV above the valence-band top and 1.12 eV below the conduction-band bottom. It takes more than one electron at once (negative U), and there the charge 0 lies 0.59 eV higher.", "Counting from the valence-band top, the study from r²SCAN's energies, in HSE06's gap of 2.2 eV, has (+1/−1) at 0.97 eV. That puts (+1/−1) 1.21 eV below HSE06's conduction-band bottom.", "At a charge of +1, it has 1 As at 1.52 Å. At a charge of −1, it has 2 Al at 1.84 to 1.87 Å.", "The defect's own relaxation in DD-RSH-CAM gained 0.02 eV at +1, 0.03 eV at 0 and 0.01 eV at −1.", "From H₂ gas at 1000 K and 1 bar, whatever else that would form, H⁺ costs 0.97 eV with the Fermi level at the valence-band top."]}, "run_times": {"this_property": ["Our DFT code, r²SCAN DFPT permittivity and Born charges with their ground state (8 atoms, 5×5×5 k-mesh, further k-points of its own for the field's response): 25 s on 4 vCPUs (AMD EPYC).", "Our DFT code, RPA@r²SCAN dielectric matrix at one q-point with its ground state (8 atoms, 4 k-points, 805 empty bands, 150 eV screening cutoff): 10 s on 16 vCPUs (Intel Xeon).", "Our DFT code, DD-RSH-CAM single point (8 atoms, 54 k-points): 27 s on 16 vCPUs (Intel Xeon).", "Our DFT code, r²SCAN single point (8 atoms, 54 k-points): 5 s on 4 vCPUs (AMD EPYC).", "Our DFT code, HSE06 single point (8 atoms, 54 k-points): 14 s on 16 vCPUs (AMD EPYC).", "Our DFT code, r²SCAN single point with band energies (8 atoms, 5×5×5 k-mesh, bands at 4 k-points): 5 s on 4 vCPUs (AMD EPYC).", "Our DFT code, r²SCAN DFPT Γ-point phonons, permittivity and Born charges with their ground state (8 atoms, 5×5×5 k-mesh, further k-points of its own for the field's response): 29 s on 16 vCPUs (AMD EPYC).", "pydefect, finite-size charge corrections, 23 runs: 1 to 4 s each on 4 vCPUs (AMD EPYC), summing to 55 s.", "Its runs, timed or not, include those on the perfect crystal, and the semilocal search for the defect's structures."]}}